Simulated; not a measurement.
{"formula": "Ca2GaBr", "space_group": "P2_1/m", "property": "relaxed structure and formation energy", "method": {"name": "r²SCAN+rVV10", "program": "dft"}, "notes": ["A learned potential took the relaxation's first steps, and DFT finished it. No distortion of lower symmetry was looked for, except any that an order of spins or orbitals brings, so the crystal may be unstable against one.", "The hull is built from a list of measured and predicted phases of these elements, in the same method. Most of those were relaxed by a learned potential and then loosely by DFT, which in a few left the potential's cell as it was.", "A label such as Ca1 counts that element's sites, in the structure's order.", "The formation energy is relative to fcc Ca, α-Ga and solid Br₂.", "Our list of phases has no other structure of this formula, so none was compared."], "caution": "Some of these results are doubtful; see the notes after them.", "structure": {"cell": {"a": 5.963, "b": 4.219, "c": 8.726, "beta": 101.65}, "sites": [["Ca", "2e", 0.17, 0.25, 0.1467], ["Ca", "2e", 0.3128, 0.25, 0.7032], ["Ga", "2e", 0.6332, 0.25, 0.0487], ["Br", "2e", 0.7766, 0.25, 0.5842]], "relaxed_in": "r²SCAN+rVV10", "before_relaxation": {"source": "a guess, made by putting other elements into another crystal's structure, and relaxing or resizing it with learned potentials", "space_group": "P2_1/m", "cell": {"a": 6.023, "b": 4.254, "c": 8.59, "beta": 101.62}, "sites": [["Ca", "2e", 0.1737, 0.25, 0.1477], ["Ca", "2e", 0.3075, 0.25, 0.7048], ["Ga", "2e", 0.6375, 0.25, 0.0458], ["Br", "2e", 0.7734, 0.25, 0.5801]]}}, "values": {"formation_energy_eV_per_atom": -1.166, "energy_above_hull_meV_per_atom": 0, "cohesive_energy_eV_per_atom": 3.4, "band_gap_eV": 0.0, "states_at_fermi_level_per_eV_per_atom": 0.13, "unenhanced_sommerfeld_coefficient_mJ_per_K2_per_mol_of_atoms": 0.3, "density_g_per_cm3": 3.55, "volume_Å3_per_atom": 26.87, "magnetic_order": "none", "dimensions_of_bonding": 3, "is_polar": false, "nearest_neighbours_Å": {"Ga–Ga": 2.67, "Ca–Ga": 2.99, "Ca–Br": 3.12}, "neighbours": {"Ca1": "4 Ga (1 at 3.05, 2 at 3.09 and 1 at 3.14 Å), 2 Br at 3.12 Å and 2 Ca at 3.61 Å", "Ca2": "3 Ga (2 at 2.99 and 1 at 3.23 Å) and 4 Br (1 at 3.14, 1 at 3.16 and 2 at 3.24 Å)", "Ga": "2 Ga at 2.67 Å (104° apart) and 7 Ca at 2.99 to 3.23 Å", "Br": "6 Ca at 3.12 to 3.24 Å"}, "lowest_mixture_of_other_formulas": [{"formula": "Ca8Ga7", "space_group": "P2_13", "share_of_atoms": 0.399, "formation_energy_eV_per_atom": -0.517, "structure_is_by_analogy": true}, {"formula": "CaBr2", "space_group": "R-3m", "share_of_atoms": 0.375, "formation_energy_eV_per_atom": -2.298, "structure_is_from": "Alexandria"}, {"formula": "Ca28Ga11", "space_group": "Imm2", "share_of_atoms": 0.226, "formation_energy_eV_per_atom": -0.363, "structure_is_from": "the Materials Project"}], "energy_above_that_mixture_meV_per_atom": -16}, "notes_on_the_results": {"notes": ["The states at the Fermi level are averaged over about 0.1 eV. Its bands overlap so little that this average may be what gives it most of them, so they and the Sommerfeld coefficient are only rough.", "Through its 2 Br, Ca1 shares an edge with 1 Ca, and corners with 8 Ca (Ca–Br–Ca 73 to 176°). Through its 4 Br, Ca2 shares edges with 5 Ca, and corners with 10 Ca (Ca–Br–Ca 73 to 176°). That count leaves out Ga.", "The CaBr₂ in the mixture lies 7 meV per atom below a measured form, which is in space group Pnnm (COD 4031227).", "The relaxed crystal is itself among the listed phases, one built by analogy with a form of Sr₂GaBr.", "No lower state came from starting with parallel or opposed spins.", "Any gap is under 0.05 eV, as the valence and conduction bands touch or nearly do. They are at most 0.02 eV apart.", "Its bands, in r²SCAN+rVV10, touch or overlap only slightly, and that functional can close a real gap."], "on_the_method": {"known_error": "On compounds with a large volume per atom in our tests, it missed measured formation enthalpies by 0.06 eV per atom and volumes by 1.7% on average. Its competing phases and elements may have used any of our builds. Put on one zero, their energies agreed within 0.13 meV per atom in nine of ten, but about one magnetic run in fifty ended in another state."}}, "run_times": {"relaxation_and_ground_state": ["The learned potential PET-MAD, first guess at the structure, which DFT may not use (8 atoms): 13 s on 4 vCPUs (AMD EPYC).", "r²SCAN+rVV10 single point, 3 runs (8 atoms): from 18 s (144 k-points, light settings) to 37 s (48 k-points, spin-polarised) on 4 vCPUs (Intel Xeon), summing to 73 s.", "r²SCAN+rVV10 single point, 8 runs: from 7 s (8 atoms, 144 k-points, spin-polarised, light settings) to 11 s (16 atoms, 72 k-points, spin-polarised, light settings) on 16 vCPUs, summing to 71 s.", "r²SCAN+rVV10 relaxation (8 atoms, 192 k-points, 5 steps): 11 s on 16 vCPUs (AMD EPYC).", "r²SCAN+rVV10 single point with band energies, 2 runs (8 atoms, 210 k-points): 8 s (bands at 39 k-points) and 12 s (bands at 308 k-points) on 16 vCPUs (AMD EPYC).", "Together these used 33 vCPU-minutes."]}}